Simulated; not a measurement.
{"formula": "ZnB2O4", "space_group": "C2/c", "property": "lattice thermal conductivity", "of": {"temperature_K": 300}, "method": {"name": "the phonons' Boltzmann equation with three-phonon, four-phonon and isotope scattering, and wave-like tunnelling between branches, on forces from r²SCAN", "program": "The DFT code, phono3py 4.13 and FourPhonon 1.3, with our own scripts for the force constants", "known_error": "In our test of r²SCAN near 300 K on 44 crystals that are bonded in three dimensions, it lay typically 13% above single crystals' measured values and 50% above polycrystals', and one in ten was off by a factor of 2."}, "notes": ["The crystal is taken as perfectly ordered, and any mixing of its elements on one kind of site, as in a solid solution, would usually lower the conductivity, and greatly if their masses differ widely.", "The conductivity is a mean over directions, for the perfect lattice as it is at 0 K, whether or not that survives to this temperature.", "The force constants were fitted to the forces in 100 randomly displaced supercells, with Born charges found by perturbation theory with r²SCAN.", "The strongest bonds set the cubic forces' share, which says little of a loosely held atom.", "The carriers' medians are weighted by the heat that each mode carries, and that of the free path needn't be the product of the other two. These medians follow whichever modes still carry the heat, so more scattering can raise them.", "The carriers' speed along a direction is only its part that way, and the figures that name no direction are of the mean.", "Branches are counted from the lowest at each wavevector.", "The phonons' mesh has 630 wavevectors, and a listed mode's share of the heat is that of all its equivalent wavevectors together. The modes nearest Γ also stand for the longer waves that the mesh misses, so their shares, and those of the lowest frequencies, depend on the mesh. The four-phonon rates are sampled at random, so the lifetime and share of a mode that is scattered mostly that way can be far off.", "Tunnelling between branches is in the conductivity, and is left out of the shares of the heat and of the medians.", "An element's sites are numbered in the order in which the structure lists them.", "Wavevectors q are in the reciprocal axes of the conventional cell.", "The remaining notes are on the crystal's structure and ground state.", "The gap in r²SCAN is typically 20 to 30% too narrow, by our tests."], "caution": "Some of these results are doubtful; see the notes after them.", "values": {"conductivity_W_per_m_K": 9.2, "conductivity_by_axis_W_per_m_K": {"a": 6.9, "b": 8.1, "c": 14}, "principal_conductivities_W_per_m_K": [5.7, 8.1, 14], "isotopically_pure_conductivity_W_per_m_K": 9.5, "conductivity_in_100_nm_grains_W_per_m_K": 7.2, "conductivity_by_axis_within_one_100_nm_grain_W_per_m_K": {"a": 5.0, "b": 6.7, "c": 11}, "frequency_below_which_heat_is_carried_in_100_nm_grains_cm-1": {"50%": 202, "90%": 573}, "percent_of_heat_by_the_lowest_three_branches_in_100_nm_grains": 40, "lattice_thermal_diffusivity_mm2_per_s": 3.2, "isochoric_heat_capacity_MJ_per_m3_K": 2.85, "heat_carriers": {"median_free_path_nm": 8.7, "median_speed_km_per_s": 3.9, "median_lifetime_ps": 2.8, "percent_of_heat_capacity_that_carries_half_the_heat": 2.7}, "heat_carriers_along_the_best_direction": {"median_speed_km_per_s": 3.6, "median_lifetime_ps": 2.7, "percent_of_heat_capacity_that_carries_half_the_heat": 1.5}, "heat_carriers_along_the_worst_direction": {"median_speed_km_per_s": 2.5, "median_lifetime_ps": 5.7, "percent_of_heat_capacity_that_carries_half_the_heat": 0.51}, "frequency_below_which_heat_is_carried_cm-1": {"50%": 112, "90%": 514}, "percent_of_heat_by_frequency_cm-1": {"0 to 100": 45, "100 to 200": 16, "200 to 300": 10, "300 to 400": 11, "400 to 500": 8, "500 to 600": 4, "600 to 700": 3, "over 700": 3}, "percent_of_heat_by_branch": {"1": 15, "2": 20, "3": 17, "4": 2, "5": 4, "6": 2, "7 to 42": 39}, "modes_that_carry_the_most_heat": [{"branch": 3, "at": "q = (1/5, 1/7, 0)", "equivalent_wavevectors": 4, "frequency_cm-1": 70, "speed_km_per_s": 7.2, "lifetime_ps": 14, "percent_of_heat": 3.0}, {"branch": 3, "at": "q = (0, 0, 1/9)", "equivalent_wavevectors": 2, "frequency_cm-1": 84, "speed_km_per_s": 9.1, "lifetime_ps": 14, "percent_of_heat": 2.9}, {"branch": 2, "at": "q = (0, 1/7, 0)", "equivalent_wavevectors": 2, "frequency_cm-1": 48, "speed_km_per_s": 5.6, "lifetime_ps": 33, "percent_of_heat": 2.7}, {"branch": 2, "at": "q = (0, 0, 1/9)", "equivalent_wavevectors": 2, "frequency_cm-1": 48, "speed_km_per_s": 5.4, "lifetime_ps": 32, "percent_of_heat": 2.5}, {"branch": 1, "at": "q = (1/5, 0, −1/9)", "equivalent_wavevectors": 2, "frequency_cm-1": 51, "speed_km_per_s": 5.1, "lifetime_ps": 32, "percent_of_heat": 2.1}, {"branch": 2, "at": "q = (1/5, 0, 0)", "equivalent_wavevectors": 2, "frequency_cm-1": 28, "speed_km_per_s": 4.1, "lifetime_ps": 51, "percent_of_heat": 1.8}, {"branch": 3, "at": "q = (0, 1/7, 1/9)", "equivalent_wavevectors": 4, "frequency_cm-1": 104, "speed_km_per_s": 7.8, "lifetime_ps": 6.3, "percent_of_heat": 1.7}, {"branch": 3, "at": "q = (1/5, 0, −1/9)", "equivalent_wavevectors": 2, "frequency_cm-1": 92, "speed_km_per_s": 8.9, "lifetime_ps": 8.2, "percent_of_heat": 1.6}], "heat_capacity_weighted_anharmonic_linewidth_percent_of_frequency": 1.6, "cubic_forces_at_classical_thermal_displacements_percent_of_harmonic": 11, "four_phonon_percent_of_heat_carrying_phonons_scattering": 15, "tunnelling_percent_of_conductivity": 6}, "structure": {"cell": {"a": 9.25, "b": 5.736, "c": 4.398, "beta": 106.01}, "sites": [["Zn", "4e", 0, 0.1822, 0.25], ["B", "8f", 0.19, 0.3914, 0.8811], ["O", "8f", 0.1427, 0.4159, 0.5423], ["O", "8f", 0.1435, 0.1575, 0.9827]], "relaxed_in": "r²SCAN", "starting_structure": "a calculated one from the Open Quantum Materials Database"}, "ground_state": {"method": "r²SCAN", "program": "dft", "energy_above_hull_meV_per_atom": 62, "magnetic_order": "none"}, "notes_on_the_results": {"notes": ["The direction of the lowest principal value lies 7° from the normal to b and c.", "The conductivity would be 24% higher without four-phonon scattering, and 1% lower in the relaxation-time approximation.", "Our own correction for the longest sound waves, which phono3py's mesh samples poorly, gives 12% of the conductivity.", "The grains' walls are taken to scatter every phonon. The conductivity in grains includes 0.55 W/(m K) of tunnelling, which was calculated again with the walls' scattering added to the modes' widths. The values by axis within one grain include tunnelling.", "Tunnelling isn't calculated again for the mean values without four-phonon scattering and with one isotope of each element, but is held at 0.54 W/(m K).", "By the fitted force constants, the lowest optical mode at Γ is 132 cm⁻¹, with 97% of its kinetic energy on Zn; and the lowest mode of the waves that double the cell, at the zone-boundary point q = (1, 0, 0), is 18 cm⁻¹, with 45% of its kinetic energy on O (26% on O2 and 19% on O1), 41% on Zn and 14% on B. Under 40 cm⁻¹ the fit can be off by tens of cm⁻¹, and can hide a weak instability. A mode can be low because its atoms are heavy, so these shares needn't show which atom is held most loosely.", "In its harmonic spectrum, by frozen waves, a mode at Γ or on the zone's boundary is too soft, beside the calculation's noise, to be sure of its frequency or that it's real."]}, "run_times": {"this_property": ["Drawing of randomly displaced supercells: 2 s on 4 vCPUs (AMD EPYC).", "r²SCAN single point, 46 runs: from 15 s (42 atoms, 12 k-points) to 35 s (70 atoms, 6 k-points) on 4 vCPUs (Intel Xeon), summing to 17 min.", "r²SCAN single point, 58 runs: from 4 s to 16 s (both of those: 70 atoms, 2×2×2 k-mesh) on 16 vCPUs, summing to 7.8 min.", "r²SCAN DFPT permittivity and Born charges with their ground state (14 atoms, 96 k-points, further k-points of its own for the field's response): 7 s on 16 vCPUs (AMD EPYC).", "phono3py and FourPhonon, phonon Boltzmann transport with three-phonon scattering and randomly sampled four-phonon processes, after a fit of force constants to given forces (14 atoms, 630 three-phonon q-points): 6.7 min on 16 vCPUs (AMD EPYC).", "Together these used 5.0 vCPU-hours."]}}